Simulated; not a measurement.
{"formula": "Hf4NiSi", "space_group": "P4/mcc", "property": "orbital make-up of the electronic states", "method": {"name": "r²SCAN, with Löwdin's projections of the states", "program": "our DFT code", "known_error": "In our tests on 61 crystals, our DFT code and VASP agreed within 0.05 eV on a centre and 1 point on a share nine times in ten, but another choice of orbitals often changes a share by 10 to 60% of itself, and typically moves a centre by 0.1 eV, or by 0.3 for an early metal's d and 0.7 for a metal's p."}, "notes": ["Our DFT code projects the states on free atoms' orbitals, made orthogonal by Löwdin's method, and our own script averages over energy, so counts and shares are approximate.", "A shell's centre is the mean energy of the middle 80% of its filled states, over all its element's atoms, and its marks are the means around their 10% and 90% points. Its count includes its share of the bonds, so a formally empty shell has one too.", "Energies are from the Fermi level, and states are counted down to −12 eV, or −17 for Hf 5d and Si 3p. A shell may have gaps between its marks, so its centre is a mean and needn't be a level. Weight in a distant band can pull a mark far out, and the centre too.", "Densities of states are of both spins, and are converged to about 5%, except beside narrow peaks and in dips. Those at the Fermi level are averaged over about 0.1 eV, so beside a steep edge they take in its tail.", "The rest of the states lies in shells that aren't named, such as most elements' outer s, or in no orbital, as between the atoms. Most metals' empty p shells aren't projected on, so their neighbours' counts and shares take in part of that weight.", "These states are calculated without spin–orbit coupling, which would split Hf 5d."], "caution": "The crystal's structure or ground state is in some doubt; see the notes after the results.", "values": {"filled_shells": {"Hf 5d": {"electrons_per_atom": 3.1, "centre_eV": -1.74, "lower_mark_eV": -4.5, "upper_mark_eV": -0.3}, "Ni 3d": {"electrons_per_atom": 8.8, "centre_eV": -2.48, "lower_mark_eV": -3.4, "upper_mark_eV": -1.3}, "Si 3p": {"electrons_per_atom": 3.0, "centre_eV": -3.29, "lower_mark_eV": -6.8, "upper_mark_eV": -1.1}}, "states_at_the_fermi_level_per_eV_per_atom": 0.73, "mean_states_per_eV_per_atom_in_ranges_from_the_fermi_level": {"−1.5 to 0 eV": 0.92, "−0.3 to 0 eV": 0.85, "0 to 0.3 eV": 0.84, "0 to 1.5 eV": 0.72}, "shares_at_the_fermi_level_percent": {"Hf 5d": 79, "Ni 3d": 6, "Si 3p": 3, "the rest": 13}, "states_at_the_fermi_level_per_eV_per_atom_of_its_element": {"Hf 5d": 0.86, "Ni 3d": 0.24, "Si 3p": 0.14}}, "structure": {"cell": {"a": 6.48, "c": 5.207}, "sites": [["Hf", "8m", 0.1555, 0.3352, 0], ["Ni", "2a", 0, 0, 0.25], ["Si", "2c", 0.5, 0.5, 0.25]], "relaxed_in": "r²SCAN", "starting_structure": "a calculated one from the Alexandria database"}, "ground_state": {"method": "r²SCAN", "program": "our DFT code", "energy_above_hull_meV_per_atom": 40, "magnetic_order": "ferromagnetic", "kind_of_order_is_decided_in_this_method": false}, "notes_on_the_results": {"notes": ["Within 1.5 eV of the Fermi level the density of states, per eV and atom and averaged over about 0.1 eV, is highest (1.25) at −0.40 eV. It stays above half of that from −1.18 to +0.47 eV. Within 1.5 eV of the Fermi level it is lowest (0.43) at −1.35 eV.", "The remaining notes are on the crystal's structure and ground state.", "The magnetic order is undecided, since a rougher run with opposed spins, which are slight within the atomic spheres, ended near or below parallel spins and wasn't followed up. DFT often gives a metal weak moments that the real one lacks, so this one's may not be real."]}, "run_times": {"this_property": ["Our DFT code, r²SCAN single point with density of states (12 atoms, 252 k-points, 1,300-point k-mesh for the density of states, spin-polarised): 73 s on 16 vCPUs (AMD EPYC)."]}}